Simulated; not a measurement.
{"formula": "Hf6Ga2Al", "space_group": "P-62m", "property": "relaxed structure and formation energy", "method": {"name": "r²SCAN", "program": "dft", "known_error": "On alloys and other crystals with few anions or none in our tests, it missed measured formation enthalpies by 0.05 eV per atom and volumes by 1.5% on average. Its competing phases and elements may have used any of our builds. Put on one zero, their energies agreed within 0.13 meV per atom in nine of ten, but about one magnetic run in fifty ended in another state."}, "notes": ["The values with spin–orbit coupling rest on a further run, with no atom moved. All the others leave it out.", "The hull is built from a list of measured and predicted phases of these elements, in the same method. Most of those were relaxed by a learned potential and then loosely by DFT, which in a few left the potential's cell as it was.", "In our tests the cohesive energies of 22 transition metals missed by 0.4 eV per atom on average, and a compound carries its elements' errors in proportion.", "The states at the Fermi level are averaged over about 0.1 eV.", "A label such as Hf1 counts that element's sites, in the structure's order.", "The formation energy is relative to hcp Hf, α-Ga and fcc Al.", "Our list of phases has no other structure of this formula, so none was compared."], "values": {"formation_energy_eV_per_atom": -0.359, "energy_above_hull_meV_per_atom": 67, "cohesive_energy_eV_per_atom": 5.63, "band_gap_eV": 0.0, "states_at_fermi_level_per_eV_per_atom": 0.75, "unenhanced_sommerfeld_coefficient_mJ_per_K2_per_mol_of_atoms": 1.78, "density_g_per_cm3": 11.42, "volume_Å3_per_atom": 19.99, "magnetic_order": "none", "formation_energy_with_spin_orbit_eV_per_atom": -0.361, "band_gap_with_spin_orbit_eV": 0.0, "states_at_fermi_level_with_spin_orbit_per_eV_per_atom": 0.78, "dimensions_of_bonding": 3, "is_polar": false, "nearest_neighbours_Å": {"Hf–Al": 2.74, "Hf–Ga": 2.77}, "neighbours": {"Hf1": "2 Al at 2.74 Å, 2 Ga at 2.77 Å and 10 Hf at 3.11 to 3.69 Å", "Hf2": "4 Ga at 2.95 Å, 1 Al at 2.98 Å and 8 Hf (2 at 3.11, 4 at 3.22 and 2 at 3.69 Å)", "Ga": "9 Hf (3 at 2.77 and 6 at 2.95 Å)", "Al": "9 Hf (6 at 2.74 and 3 at 2.98 Å) [tricapped trigonal prism]"}, "shortest_distances_of_other_pairs_Å": {"Ga–Ga": 3.69, "Al–Al": 3.69}, "lowest_mixture_of_other_formulas": [{"formula": "Hf2Ga", "space_group": "I4/mcm", "share_of_atoms": 0.667, "formation_energy_eV_per_atom": -0.466, "structure_is_from": "the Materials Project"}, {"formula": "Hf4Al3", "space_group": "P6/mmm", "share_of_atoms": 0.259, "formation_energy_eV_per_atom": -0.446, "structure_is_from": "the Materials Project"}, {"formula": "Hf", "share_of_atoms": 0.074}], "energy_above_that_mixture_meV_per_atom": 67}, "structure": {"cell": {"a": 7.503, "c": 3.691}, "sites": [["Hf", "3f", 0.2692, 0, 0], ["Hf", "3g", 0.6032, 0, 0.5], ["Ga", "2c", "1/3", "2/3", 0], ["Al", "1b", 0, 0, 0.5]], "relaxed_in": "r²SCAN", "before_relaxation": {"source": "a calculated one from the Alexandria database", "space_group": "P-62m", "cell": {"a": 7.565, "c": 3.677}, "sites": [["Hf", "3f", 0.2708, 0, 0], ["Hf", "3g", 0.6047, 0, 0.5], ["Ga", "2c", "1/3", "2/3", 0], ["Al", "1b", 0, 0, 0.5]]}}, "notes_on_the_results": {"notes": ["DFT reaches this structure both by itself and after a learned potential has taken the relaxation's first steps. No distortion of lower symmetry was looked for, except any that an order of spins or orbitals brings, so the crystal may be unstable against one.", "No lower state came from starting with parallel or opposed spins."]}, "run_times": {"relaxation_and_ground_state": ["The learned potential PET-MAD, first guess at the structure, which DFT may not use (9 atoms): 13 s on 4 vCPUs (AMD EPYC).", "r²SCAN single point, 14 runs (9 atoms): from 12 s (63 k-points, spin-polarised) to 86 s (250 k-points, spin-polarised, light settings) on 4 vCPUs, summing to 8.7 min.", "r²SCAN single point, 4 runs (18 atoms, spin-polarised, light settings): from 17 s (5×5×5 k-mesh) to 39 s (180 k-points) on 16 vCPUs, summing to 1.8 min.", "r²SCAN relaxation, 3 runs (9 atoms): from 15 s (128 k-points, 5 steps) to 47 s (275 k-points, 10 steps) on 4 vCPUs (AMD EPYC), summing to 84 s.", "r²SCAN single point with band energies (9 atoms, 297 k-points, bands at 132 k-points): 12 s on 16 vCPUs (AMD EPYC).", "r²SCAN single point with density of states (9 atoms, 128 k-points, 1,024-point k-mesh for the density of states): 17 s on 4 vCPUs (AMD EPYC).", "r²SCAN+SOC single point with density of states (9 atoms, 128 k-points, 1,024-point k-mesh for the density of states): 79 s on 16 vCPUs (Intel Xeon).", "Together these used 95 vCPU-minutes."]}}